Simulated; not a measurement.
{"formula": "C12H13N7O3", "space_group": "P-1", "property": "electric field gradients and quadrupole couplings", "method": {"name": "r²SCAN+rVV10", "program": "dft", "known_error": "In our tests on 74 crystals, 83 quadrupole couplings of various elements lay typically 10% from the measured ones, and within 25% four times in five, though small ones can be far off."}, "notes": ["The gradients are for atoms at rest. Vzz is the tensor's principal value of largest size. A coupling is the size of eQVzz/h, for the isotope's tabulated quadrupole moment Q (Stone, IAEA, INDC(NDS)-0833, 2021). A site's number counts its element's sites in the structure's order.", "Our tests had no ²H, and no ¹⁴N in a molecule. Where water or a CH₃, NH₃ or NH₄ group turns, a measured coupling is an average, and can be far smaller.", "The remaining notes are on the crystal's structure and ground state.", "In a crystal of molecules, the gap in r²SCAN+rVV10 was typically 35 to 45% narrower than by G₀W₀ in our tests."], "caution": "Some of these results are doubtful; see the notes after them.", "values": {"sites": {"C1": {"Vzz_1e21_V_per_m2": 3.48, "asymmetry": 0.23}, "C2": {"Vzz_1e21_V_per_m2": 3.29, "asymmetry": 0.53}, "C3": {"Vzz_1e21_V_per_m2": 2.49, "asymmetry": 0.55}, "C4": {"Vzz_1e21_V_per_m2": 3.36, "asymmetry": 0.58}, "C5": {"Vzz_1e21_V_per_m2": 3.31, "asymmetry": 0.67}, "C6": {"Vzz_1e21_V_per_m2": 3.88, "asymmetry": 0.16}, "C7": {"Vzz_1e21_V_per_m2": -2.58, "asymmetry": 0.41}, "C8": {"Vzz_1e21_V_per_m2": 3.97, "asymmetry": 0.13}, "C9": {"Vzz_1e21_V_per_m2": -1.81, "asymmetry": 0.27}, "C10": {"Vzz_1e21_V_per_m2": -2.55, "asymmetry": 0.98}, "C11": {"Vzz_1e21_V_per_m2": -1.72, "asymmetry": 0.93}, "C12": {"Vzz_1e21_V_per_m2": 2.1, "asymmetry": 0.15}, "H1": {"Vzz_1e21_V_per_m2": 2.65, "asymmetry": 0.07, "isotope": "2H", "quadrupole_coupling_size_MHz": 0.183, "highest_NQR_line_MHz": 0.141}, "H2": {"Vzz_1e21_V_per_m2": 2.79, "asymmetry": 0.05, "isotope": "2H", "quadrupole_coupling_size_MHz": 0.193, "highest_NQR_line_MHz": 0.147}, "H3": {"Vzz_1e21_V_per_m2": 2.85, "asymmetry": 0.2, "isotope": "2H", "quadrupole_coupling_size_MHz": 0.197, "highest_NQR_line_MHz": 0.157}, "H4": {"Vzz_1e21_V_per_m2": 2.74, "asymmetry": 0.09, "isotope": "2H", "quadrupole_coupling_size_MHz": 0.189, "highest_NQR_line_MHz": 0.146}, "H5": {"Vzz_1e21_V_per_m2": 3.34, "asymmetry": 0.13, "isotope": "2H", "quadrupole_coupling_size_MHz": 0.231, "highest_NQR_line_MHz": 0.181}, "H6": {"Vzz_1e21_V_per_m2": 2.6, "asymmetry": 0.07, "isotope": "2H", "quadrupole_coupling_size_MHz": 0.18, "highest_NQR_line_MHz": 0.138}, "H7": {"Vzz_1e21_V_per_m2": 2.71, "asymmetry": 0.1, "isotope": "2H", "quadrupole_coupling_size_MHz": 0.187, "highest_NQR_line_MHz": 0.145}, "H8": {"Vzz_1e21_V_per_m2": 2.84, "asymmetry": 0.06, "isotope": "2H", "quadrupole_coupling_size_MHz": 0.197, "highest_NQR_line_MHz": 0.15}, "H9": {"Vzz_1e21_V_per_m2": 2.76, "asymmetry": 0.07, "isotope": "2H", "quadrupole_coupling_size_MHz": 0.191, "highest_NQR_line_MHz": 0.146}, "H10": {"Vzz_1e21_V_per_m2": 2.67, "asymmetry": 0.08, "isotope": "2H", "quadrupole_coupling_size_MHz": 0.185, "highest_NQR_line_MHz": 0.142}, "H11": {"Vzz_1e21_V_per_m2": 2.71, "asymmetry": 0.08, "isotope": "2H", "quadrupole_coupling_size_MHz": 0.187, "highest_NQR_line_MHz": 0.144}, "H12": {"Vzz_1e21_V_per_m2": 2.59, "asymmetry": 0.17, "isotope": "2H", "quadrupole_coupling_size_MHz": 0.179, "highest_NQR_line_MHz": 0.142}, "H13": {"Vzz_1e21_V_per_m2": 2.78, "asymmetry": 0.08, "isotope": "2H", "quadrupole_coupling_size_MHz": 0.192, "highest_NQR_line_MHz": 0.147}, "O1": {"Vzz_1e21_V_per_m2": -13.6, "asymmetry": 0.49, "isotope": "17O", "quadrupole_coupling_size_MHz": 8.42, "highest_NQR_line_MHz": 2.42}, "O2": {"Vzz_1e21_V_per_m2": -13.3, "asymmetry": 0.56, "isotope": "17O", "quadrupole_coupling_size_MHz": 8.21, "highest_NQR_line_MHz": 2.34}, "O3": {"Vzz_1e21_V_per_m2": -13.9, "asymmetry": 0.48, "isotope": "17O", "quadrupole_coupling_size_MHz": 8.61, "highest_NQR_line_MHz": 2.48}, "N1": {"Vzz_1e21_V_per_m2": -10.5, "asymmetry": 0.48, "Vzz_axis": "at 58° to its shortest bond (to C)", "isotope": "14N", "quadrupole_coupling_size_MHz": 5.17, "highest_NQR_line_MHz": 4.5}, "N2": {"Vzz_1e21_V_per_m2": -5.27, "asymmetry": 0.4, "Vzz_axis": "at 87° to the line to its nearest atom, an H", "isotope": "14N", "quadrupole_coupling_size_MHz": 2.61, "highest_NQR_line_MHz": 2.21}, "N3": {"Vzz_1e21_V_per_m2": -10.4, "asymmetry": 0.48, "Vzz_axis": "at 57° to its shortest bond (to C)", "isotope": "14N", "quadrupole_coupling_size_MHz": 5.15, "highest_NQR_line_MHz": 4.47}, "N4": {"Vzz_1e21_V_per_m2": -7.28, "asymmetry": 0.37, "Vzz_axis": "at 51° to its shortest bond (to C)", "isotope": "14N", "quadrupole_coupling_size_MHz": 3.6, "highest_NQR_line_MHz": 3.03}, "N5": {"Vzz_1e21_V_per_m2": -7.49, "asymmetry": 0.12, "Vzz_axis": "at 89° to its shortest bond (to C)", "isotope": "14N", "quadrupole_coupling_size_MHz": 3.7, "highest_NQR_line_MHz": 2.89}, "N6": {"Vzz_1e21_V_per_m2": -4.13, "asymmetry": 0.79, "Vzz_axis": "at 90° to the line to its nearest atom, an H", "isotope": "14N", "quadrupole_coupling_size_MHz": 2.04, "highest_NQR_line_MHz": 1.93}, "N7": {"Vzz_1e21_V_per_m2": -7.96, "asymmetry": 0.05, "Vzz_axis": "at 88° to its shortest bond (to C)", "isotope": "14N", "quadrupole_coupling_size_MHz": 3.94, "highest_NQR_line_MHz": 3.0}}}, "structure": {"cell": {"a": 7.256, "b": 7.526, "c": 12.583, "alpha": 85.77, "beta": 74.82, "gamma": 70.53}, "sites": [["C", "2i", 0.0286, 0.1042, 0.1366], ["C", "2i", 0.0372, 0.6468, 0.725], ["C", "2i", 0.0462, 0.1638, 0.2433], ["C", "2i", 0.0687, 0.2818, 0.4317], ["C", "2i", 0.152, 0.0921, 0.4004], ["C", "2i", 0.2675, 0.1335, 0.6742], ["C", "2i", 0.3029, 0.4567, 0.0658], ["C", "2i", 0.4264, 0.5448, 0.3651], ["C", "2i", 0.4289, 0.3767, 0.2029], ["C", "2i", 0.4165, 0.9665, 0.8231], ["C", "2i", 0.4213, 0.7954, 0.6589], ["C", "2i", 0.4784, 0.2134, 0.1428], ["H", "2i", 0.0788, 0.3295, 0.5088], ["H", "2i", 0.1129, 0.5442, 0.7781], ["H", "2i", 0.1048, 0.8734, 0.0389], ["H", "2i", 0.1271, 0.1274, 0.6611], ["H", "2i", 0.1938, 0.8298, 0.1581], ["H", "2i", 0.2288, -0.0122, 0.4526], ["H", "2i", 0.2244, 0.5382, 0.007], ["H", "2i", 0.2346, 0.2458, 0.7324], ["H", "2i", 0.3103, 0.5429, 0.44], ["H", "2i", 0.3647, 0.1561, 0.5959], ["H", "2i", 0.3703, 0.6659, 0.3157], ["H", "2i", 0.4002, 0.1892, -0.01], ["H", "2i", 0.4425, 0.4487, 0.6108], ["O", "2i", 0.0707, 0.7774, 0.9189], ["O", "2i", 0.3689, 0.1189, 0.871], ["O", "2i", 0.3816, 0.8043, 0.5693], ["N", "2i", 0.0264, 0.5869, 0.6306], ["N", "2i", 0.1221, 0.924, 0.108], ["N", "2i", 0.1408, 0.0326, 0.3059], ["N", "2i", 0.3204, 0.5283, 0.1554], ["N", "2i", 0.37, 0.9575, 0.7224], ["N", "2i", 0.3946, 0.2695, 0.0547], ["N", "2i", 0.4826, 0.3744, 0.2993]], "relaxed_in": "r²SCAN+rVV10", "starting_structure": "a measured one from the Crystallography Open Database"}, "ground_state": {"method": "r²SCAN+rVV10", "program": "dft", "energy_above_hull_meV_per_atom": 174, "magnetic_order": "none"}, "notes_on_the_results": {"notes": ["By Löwdin's projections, N1's p orbital along the axis of Vzz holds 1.62 electrons, and the two across it 1.12 each on average; N3's p orbital along the axis of Vzz holds 1.62 electrons, and the two across it 1.12 each on average; N7's p orbital along the axis of Vzz holds 1.55 electrons, and the two across it 1.19 each on average. These counts move charge from anions to cations, so they compare only between sites with like neighbours, and to about 0.03 electron. In our tests such counts followed large changes of a gradient, but not always those of about 10%.", "Where the asymmetry is near 1, Vzz's sign and axis say little.", "The remaining notes are on the crystal's structure and ground state.", "Its volume ends 6% smaller than in the measured structure from which it began. The calculation leaves out thermal and zero-point expansion."]}, "run_times": {"this_property": ["r²SCAN+rVV10 single point with electric field gradients (70 atoms, 75 k-points): 42 s on 16 vCPUs (Intel Xeon).", "r²SCAN+rVV10 single point (70 atoms, 75 k-points): 74 s on 16 vCPUs (Intel Xeon).", "Together these used 31 vCPU-minutes."]}}